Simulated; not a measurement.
{"formula": "Rb2Ca2NpO6", "space_group": "C2/m", "property": "refractive index and optical absorption", "method": {"name": "r²SCAN by independent particles, moved to HSE06's gap, without excitons, local fields, phonons or spin–orbit coupling", "program": "dft", "known_error": "We have no test on magnets, and in our tests on 54 other crystals with direct gaps over 1.2 eV, it missed the refractive index measured below the gap by 3% on average."}, "notes": ["In a magnet one shift for all transitions is crude, and those within an ion's own shell, which colour many such crystals, are missing. With Np, spin–orbit coupling could lower the edge by anything from almost nothing to about 1.2 eV, and no value from this spectrum is corrected for that. If p, d or f levels of Np form a band edge, spin–orbit coupling mixes them, which can brighten a weak or forbidden transition, though not one that parity forbids, and can shrink the spread between polarisations. r²SCAN misplaces the f levels of Np, so the transitions from or to them are unreliable.", "Spin–orbit coupling, which is left out, splits a partly filled f shell, and may change the gap and this spectrum markedly.", "The onsets share the error of HSE06's gap. We have no test on such magnets, and in our tests on four magnetic dioxides of actinides HSE06 missed the measured gap by 0.3 eV on average.", "The remaining notes are on the crystal's structure and ground state.", "A partly filled 5f shell has several states in r²SCAN, and a calculation can end in one that is up to 0.1 eV per atom above the lowest, with another gap and another ranking of the magnetic orders.", "The ground state's moments on neptunium are the spins alone, without the orbital moments that spin–orbit coupling brings. The real moments on neptunium, and their order, may be quite different, or they may vanish.", "r²SCAN puts the filled 5f levels of neptunium too high and the empty ones too low, so the real gap may be much wider than r²SCAN's, as it was by 1.5 to 2 eV in our tests of three dioxides.", "With spin–orbit coupling a gap in r²SCAN is usually too narrow, so it needn't be nearer the real one than the gap without.", "r²SCAN can choose the wrong magnetic order, or give one to a crystal that really has none."], "caution": "Some of these results are doubtful; see the notes after them.", "structure": {"cell": {"a": 6.01, "b": 10.209, "c": 6.88, "beta": 107.97}, "sites": [["Rb", "4g", 0, 0.1741, 0], ["Ca", "4h", 0, 0.3358, 0.5], ["Np", "2c", 0, 0, 0.5], ["O", "4i", 0.2319, 0, 0.3309], ["O", "8j", 0.2042, 0.1513, 0.6679]], "relaxed_in": "r²SCAN", "starting_structure": "a calculated one from the Alexandria database"}, "values": {"refractive_index_at_long_wavelengths": 1.77, "electronic_permittivity": 3.13, "refractive_index_at_589_nm": 1.8, "refractive_index_at_589_nm_by_polarisation": {"perpendicular to the ab plane": 1.74, "along a": 1.82, "along b": 1.83}, "birefringence_at_long_wavelengths": 0.084, "birefringence_at_589_nm": 0.091, "abbe_number": 38, "onset_of_direct_absorption_at_1_per_μm_eV": 5.36, "onset_above_band_gap_eV": 1.06, "onset_of_direct_absorption_at_10_per_μm_eV": 5.45, "direct_absorption_at_589_nm_per_μm": 0, "efficiency_of_an_ideal_solar_cell_0.5_μm_thick_by_direct_absorption_percent": 0.0}, "ground_state": {"method": "r²SCAN", "program": "dft", "energy_above_hull_meV_per_atom": 32, "magnetic_order": "ferromagnetic", "kind_of_order_is_decided_in_this_method": false}, "notes_on_the_results": {"notes": ["Every transition is moved up by 2.08 eV, which makes the least direct gap 4.32 eV, as in HSE06. That is also its band gap, to within 0.02 eV.", "The transition across r²SCAN's least direct gap, at Γ, is forbidden or nearly so: its Kane energy 2|p|²/m is under 0.01 eV. No transition at that point up to 3.0 eV higher has a mean Kane energy of 1 eV.", "Direct absorption that is under 1 per μm, but can still matter in a thick piece, begins at the least direct gap of 4.32 eV.", "Some polarisation reaches 1 per μm at 4.90 eV, but from 4.98 to 5.34 eV none does, and only at 5.38 eV do they all. The first polarisation lies along b and the last at 19° from c, 90° apart. In between, the strongest absorption falls back to 0.05 per μm, at 5.06 eV.", "Up to 11 eV, the mean ε₂, smoothed by 0.1 eV, has peaks of 2.8 at 6.0 eV, 3.2 at 7.3 eV and 4.4 at 8.3 eV.", "A weaker band lies below the main absorption, and the onset at 1 per μm may be either's.", "The remaining notes are on the crystal's structure and ground state.", "The magnetic order is undecided, since the lowest states are too close to rank with confidence."]}, "run_times": {"this_property": ["HSE06 single point with band energies, 2 runs (11 atoms, 36 k-points, bands at 5 k-points, spin-polarised): 2.0 to 3.2 min each on 16 vCPUs (Intel Xeon).", "PBEsol+U single point, 2 runs (11 atoms, 18 k-points, spin-polarised): 8 to 9 s each on 4 vCPUs (Intel Xeon).", "PBEsol+U search for the lowest filling of the orbitals (11 atoms, 18 k-points, spin-polarised, light settings): 2.8 min on 4 vCPUs (Intel Xeon).", "r²SCAN single point with independent-particle optics, 2 runs (11 atoms, 192 k-points, spin-polarised): 45 s (1 k-point for the optics, 40 empty bands) and 3.9 min (63 empty bands, k·p interpolation between the k-points) on 16 vCPUs (Intel Xeon).", "Together these used 2.9 vCPU-hours."]}}